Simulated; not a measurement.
{"formula": "InAl2N3", "space_group": "Cmc2_1", "property": "band gap under pressure", "method": {"name": "r²SCAN, from cells of slightly less and more volume with the shape and atoms relaxed, at 0 K", "program": "dft", "known_error": "In our tests of r²SCAN on nine mostly stiff crystals without moments, the gap's dE/d ln V was on average 1.0 eV from the measured one and its dE/dP 7 meV per GPa, though a soft crystal's error per GPa can be many times that."}, "notes": ["The remaining notes are on the crystal's structure and ground state.", "The gap in r²SCAN is typically 20 to 30% too narrow, by our tests."], "values": {"gap_slope_with_pressure_meV_per_GPa": 31.6, "gap_slope_with_log_volume_eV": -5.88, "least_direct_gap_slope_with_log_volume_eV": -5.88, "hydrostatic_bulk_modulus_GPa": 186}, "structure": {"cell": {"a": 9.76, "b": 5.612, "c": 5.199}, "sites": [["In", "4a", 0, 0.178, 0], ["Al", "8b", 0.1717, 0.3368, 0.4945], ["N", "4a", 0, 0.2014, 0.5799], ["N", "8b", 0.185, 0.3514, 0.13]], "relaxed_in": "r²SCAN", "starting_structure": "a calculated one from the Materials Project"}, "ground_state": {"method": "r²SCAN", "program": "dft", "energy_above_hull_meV_per_atom": 7, "band_gap_eV": 2.75, "magnetic_order": "none"}, "notes_on_the_results": {"notes": ["With 2% less and more volume (steps of 0.02 in ln V), and the shape and atoms relaxed, the pressure changes by +3.87 and −3.57 GPa, which is a bulk modulus of 186 GPa. Each 1% of volume changes a by 0.32%, b by 0.33% and c by 0.35%.", "The r²SCAN gap changes by +118 meV when squeezed and by −118 meV when stretched, so dE/d ln V is −5.88 eV and dE/dP is 31.6 meV per GPa.", "The gap stays direct, so the least direct gap has nearly the same slope."]}, "run_times": {"this_property": ["r²SCAN relaxation in a fixed cell, 6 runs (12 atoms, 256 k-points): from 9 s (1 step) to 34 s (5 steps) on 16 vCPUs, summing to 1.8 min.", "r²SCAN single point with band energies, 3 runs (12 atoms, 72 k-points): from 6 s (bands at 32 k-points) to 12 s (bands at 50 k-points) on 4 vCPUs, summing to 25 s.", "Together these used 30 vCPU-minutes."]}}